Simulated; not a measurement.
{"formula": "NaSm(SeO3)(SeO4)", "space_group": "P2_1/c", "property": "relaxed structure and formation energy", "method": {"name": "r²SCAN", "program": "our DFT code", "known_error": "On compounds of trivalent lanthanides with 4f in the core in our tests, it missed measured volumes by 1.5% and five formation enthalpies by 0.1 eV per atom on average. Its competing phases and elements may have used any of our builds. Put on one zero, their energies agreed within 0.13 meV per atom in nine of ten, but about one magnetic run in fifty ended in another state."}, "notes": ["A learned potential took the relaxation's first steps, and DFT finished it. No distortion of lower symmetry was looked for, except any that an order of spins or orbitals brings, so the crystal may be unstable against one.", "The hull is built from a list of measured and predicted phases of these elements, in the same method. Most of those were relaxed by a learned potential and then loosely by DFT, which in a few left the potential's cell as it was.", "A label such as Se1 counts that element's sites, in the structure's order.", "The formation energy is relative to bcc Na, rhombohedral Sm, trigonal Se and O₂ molecules.", "Our list of phases has no other structure of this formula, so none was compared.", "Sm is calculated as trivalent, with its 4f electrons held in the core, so their moment and levels are left out. Its PAW file is pslibrary's, regenerated with an added f projector that was set by agreement with VASP.", "Holding 4f in the core leaves false steps in formation energy from one lanthanide to the next. In our tests against measurement, and relative to La₂O₃, the sesquioxides in plain r²SCAN are bound too weakly by 0.4 eV for each Pr, 0.25 for Nd and 0.1 for Sm, and too strongly by up to 0.1 for Tb to Er and 0.2 for Tm. Gd's and Lu's, with 4f in the valence, are 0.15 and 0.2 too weak on that scale. The steps are smaller in alloys. The energy above the hull mostly cancels these steps. A frozen 4f shell overstates the lanthanides' contraction. In our r²SCAN tests against measured cells, insulators' volumes were typically 2% too large with Pr or Nd and 1 to 2% too small with Dy to Tm, against 0.5% too large with Y, La or Lu. Sm's empty 4f level may really lie below the conduction band, and narrow the gap.", "The gap in r²SCAN is usually too narrow, unless a real 4f level lies inside it."], "values": {"formation_energy_eV_per_atom": -1.792, "energy_above_hull_meV_per_atom": 0, "band_gap_eV": 4.33, "gap_is_direct": true, "least_direct_gap_eV": 4.33, "density_g_per_cm3": 4.85, "volume_Å3_per_atom": 13.8, "magnetic_order_without_4f_moments": "none", "dimensions_of_bonding": 3, "is_polar": false, "nearest_neighbours_Å": {"Se–O": 1.63, "Na–O": 2.34, "Sm–O": 2.4}, "neighbours": {"Na": "7 O (5 at 2.34 to 2.48 and 2 at 2.84 to 2.98 Å) [1 more O at 3.44 Å]", "Sm": "10 O at 2.40 to 3.06 Å", "Se1": "4 O (2 at 1.63, 1 at 1.66 and 1 at 1.67 Å) [SeO₄ tetrahedron, angles 97 to 113°]", "Se2": "3 O (1 at 1.67, 1 at 1.71 and 1 at 1.73 Å) [SeO₃ trigonal pyramid]", "O1": "1 Se at 1.63 Å and 3 Na (1 at 2.38, 1 at 2.43 and 1 at 2.84 Å)", "O2": "1 Se at 1.63 Å and 2 Na at 2.47 and 2.48 Å", "O3": "1 Se at 1.66 Å, 1 Na at 2.34 Å and 1 Sm at 2.53 Å", "O4 and O6": "1 Se at 1.67 to 1.71 Å and 2 Sm at 2.40 to 2.57 Å", "O5": "1 Se at 1.67 Å, 2 Sm at 2.44 and 3.06 Å and 1 Na at 2.98 Å", "O7": "1 Se at 1.73 Å and 3 Sm (1 at 2.42, 1 at 2.62 and 1 at 2.76 Å)"}, "shortest_distances_of_other_pairs_Å": {"Na–Se": 3.22, "Sm–Se": 3.32, "Na–Na": 3.84, "Sm–Sm": 3.98}, "lowest_mixture_of_other_formulas": [{"formula": "Sm2(SeO3)3", "space_group": "P-1", "share_of_atoms": 0.424, "formation_energy_eV_per_atom": -2.025, "structure_is_from": "the Materials Project"}, {"formula": "NaSm(SeO4)2", "space_group": "P-1", "share_of_atoms": 0.364, "formation_energy_eV_per_atom": -1.673, "structure_is_by_analogy": true}, {"formula": "Na2SeO4", "space_group": "Fddd", "share_of_atoms": 0.212, "formation_energy_eV_per_atom": -1.49, "structure_is_from": "the Materials Project"}], "energy_above_that_mixture_meV_per_atom": -9}, "measured": ["Measured at an unlisted temperature: a = 10.669 Å, b = 6.917 Å, c = 8.259 Å and β = 91.00° (Krügermann and Wickleder, Zeitschrift für anorganische und allgemeine Chemie 628, 147, 2002; COD 1537098). The relaxed volume is 0.3% smaller. In the measured cell, the relaxed fractional coordinates put every atom within 0.05 Å of its measured place.", "Measured: volume 13.85 Å³/atom (diffraction)."], "structure": {"cell": {"a": 10.628, "b": 6.915, "c": 8.265, "beta": 91.28}, "sites": [["Na", "4e", 0.0634, 0.1263, 0.3113], ["Sm", "4e", 0.4164, 0.6522, 0.6948], ["Se", "4e", 0.1601, 0.644, 0.4584], ["Se", "4e", 0.328, 0.1723, 0.5539], ["O", "4e", 0.0568, 0.6812, 0.953], ["O", "4e", 0.1166, 0.0276, 0.834], ["O", "4e", 0.1875, 0.5661, 0.6455], ["O", "4e", 0.3051, 0.7224, 0.4221], ["O", "4e", 0.3419, 0.1174, 0.3577], ["O", "4e", 0.4082, 0.5025, 0.1607], ["O", "4e", 0.4478, 0.1581, 0.0652]], "relaxed_in": "r²SCAN", "before_relaxation": {"source": "a measured one from the Crystallography Open Database", "space_group": "P2_1/c", "cell": {"a": 10.669, "b": 6.917, "c": 8.259, "beta": 91}, "sites": [["Na", "4e", 0.0639, 0.1278, 0.312], ["Sm", "4e", 0.4163, 0.6527, 0.6942], ["Se", "4e", 0.1606, 0.6427, 0.4571], ["Se", "4e", 0.3289, 0.1717, 0.5547], ["O", "4e", 0.0573, 0.6856, 0.9518], ["O", "4e", 0.12, 0.025, 0.8319], ["O", "4e", 0.186, 0.5633, 0.6417], ["O", "4e", 0.3027, 0.7241, 0.421], ["O", "4e", 0.3425, 0.1164, 0.359], ["O", "4e", 0.4092, 0.5029, 0.1603], ["O", "4e", 0.4474, 0.1583, 0.0648]]}}, "notes_on_the_results": {"notes": ["Through its 7 O, Na shares edges with 3 Na, 1 Sm and 1 Se, and corners with 2 Na, 1 Sm and 5 Se. Through its 10 O, Sm shares faces with 2 Sm, edges with 1 Na, 3 Sm and 3 Se, and corners with 1 Na and 4 Se. Through its 4 O, Se1 shares edges with 1 Na and 1 Sm, and corners with 4 Na and 1 Sm. Through its 3 O, Se2 shares edges with 2 Sm, and corners with 1 Na and 3 Sm.", "The relaxed crystal is itself among the listed phases, one from the Materials Project, and the Materials Project or the COD lists a sample in its space group.", "No moments survive from a start with parallel spins.", "The band gap is direct, at the zone-boundary point k = (0.5, 0, 0). Here k is in the reciprocal axes of the conventional cell."]}, "run_times": {"relaxation_and_ground_state": ["The learned potential PET-OMat, first guess at the structure, which DFT may not use (44 atoms): 14 s on 4 vCPUs (AMD EPYC).", "Our DFT code, r²SCAN single point, 2 runs (44 atoms): 48 s (72 k-points) and 61 s (18 k-points, spin-polarised) on 16 vCPUs (Intel Xeon).", "Our DFT code, r²SCAN relaxation (44 atoms, 18 k-points, 8 steps): 26 s on 16 vCPUs (Intel Xeon).", "Our DFT code, r²SCAN single point with band energies, 2 runs (44 atoms, 18 k-points): 40 s (bands at 18 k-points) and 67 s (bands at 69 k-points) on 16 vCPUs (Intel Xeon).", "Together these used 65 vCPU-minutes."]}}